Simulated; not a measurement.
{"formula": "Ca3MoO6", "space_group": "C2/m", "property": "Bader charges", "method": {"name": "r²SCAN, with Bader's analysis of the density", "program": "our DFT code", "known_error": "In our tests on over 100 crystals, our DFT code's and VASP's mean charges of an element differed by 0.01 e in the median, and by about 0.3 e at most, in perchlorates, where our DFT code's match a calculation with all the electrons."}, "notes": ["A Bader charge is not an oxidation state: in a salt it's usually smaller, and in an alloy it also counts how the atoms share the space.", "Our own script averages the atoms' charges, and gives any maximum of the density on a bond between two like atoms of a non-metal or metalloid to those atoms.", "The remaining notes are on the crystal's structure and ground state.", "The gap in r²SCAN is typically 20 to 30% too narrow, by our tests."], "caution": "The crystal's structure or ground state is in some doubt; see the notes after the results.", "values": {"mean_charges_e": {"Ca": 1.6, "Mo": 2.9, "O": -1.28}, "mean_basin_volumes_Å3": {"Ca": 12.0, "Mo": 8.3, "O": 14.3}}, "structure": {"cell": {"a": 9.689, "b": 5.7, "c": 5.658, "beta": 123.59}, "sites": [["Ca", "2a", 0, 0, 0], ["Ca", "4i", 0.2466, 0, 0.7164], ["Mo", "2d", 0, 0.5, 0.5], ["O", "4i", 0.2816, 0, 0.1576], ["O", "8j", 0.0704, 0.2651, 0.3455]], "relaxed_in": "r²SCAN", "starting_structure": "a calculated one from the Alexandria database"}, "ground_state": {"method": "r²SCAN", "program": "our DFT code", "energy_above_hull_meV_per_atom": 44, "magnetic_order": "none"}, "notes_on_the_results": {"notes": ["The remaining notes are on the crystal's structure and ground state.", "The crystal lies 44 meV per atom above another structure of this formula, one from Alexandria in space group R-3."]}, "run_times": {"this_property": ["Our DFT code, r²SCAN single point with Bader charges (10 atoms, 300 k-points): 12 s on 4 vCPUs (AMD EPYC)."]}}